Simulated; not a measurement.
{"formula": "La3Rh4Ga2", "space_group": "C2/m", "property": "Bader charges", "method": {"name": "r²SCAN, with Bader's analysis of the density", "program": "our DFT code", "known_error": "In our tests on over 100 crystals, our DFT code's and VASP's mean charges of an element differed by 0.01 e in the median, and by about 0.3 e at most, in perchlorates, where our DFT code's match a calculation with all the electrons."}, "notes": ["Sites are numbered by element in the order of the structure's list, and are given only where an element's atoms differ by 0.05 e or more.", "A Bader charge is not an oxidation state: in a salt it's usually smaller, and in an alloy it also counts how the atoms share the space.", "Our own script averages the atoms' charges, and gives any maximum of the density on a bond between two like atoms of a non-metal or metalloid to those atoms.", "Electrons between the atoms, as in an electride, count as an atom's unless the density has a maximum there."], "structure": {"cell": {"a": 10.425, "b": 4.234, "c": 8.68, "beta": 97.29}, "sites": [["La", "2a", 0, 0, 0], ["La", "4i", 0.3795, 0, 0.6206], ["Rh", "4i", 0.0948, 0, 0.6389], ["Rh", "4i", 0.2843, 0, 0.9098], ["Ga", "4i", 0.3183, 0, 0.2104]], "relaxed_in": "r²SCAN", "starting_structure": "a calculated one from the Alexandria database"}, "values": {"mean_charges_e": {"La": 1.39, "Rh": -1.06, "Ga": 0.04}, "charges_of_unlike_sites_e": {"La1": 1.49, "La2": 1.34, "Rh1": -1.18, "Rh2": -0.95}, "mean_basin_volumes_Å3": {"La": 22.2, "Rh": 22.2, "Ga": 17.3}}, "ground_state": {"method": "r²SCAN", "program": "our DFT code", "energy_above_hull_meV_per_atom": 41, "magnetic_order": "none"}, "run_times": {"this_property": ["Our DFT code, r²SCAN single point with Bader charges (9 atoms, 480 k-points): 15 s on 16 vCPUs (AMD EPYC)."]}}